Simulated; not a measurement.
{"formula": "Rb2LiSnAs2", "space_group": "Ibam", "property": "relaxed structure and formation energy", "method": {"name": "r²SCAN+rVV10", "program": "dft"}, "notes": ["A learned potential took the relaxation's first steps, and DFT finished it. No distortion of lower symmetry was looked for, except any that an order of spins or orbitals brings, so the crystal may be unstable against one.", "The values with spin–orbit coupling rest on a further run, with no atom moved. All the others leave it out.", "The hull is built from a list of measured and predicted phases of these elements, in the same method. Most of those were relaxed by a learned potential and then loosely by DFT, which in a few left the potential's cell as it was.", "The states at the Fermi level are averaged over about 0.1 eV.", "Our list of phases has no other structure of this formula, so none was compared."], "structure": {"cell": {"a": 6.652, "b": 15.641, "c": 6.816}, "sites": [["Rb", "8j", 0.2372, 0.1747, 0], ["Li", "4a", 0, 0, 0.25], ["Sn", "4b", 0.5, 0, 0.25], ["As", "8j", 0.2489, 0.9066, 0]], "relaxed_in": "r²SCAN+rVV10", "before_relaxation": {"source": "a calculated one from the Alexandria database", "space_group": "Ibam", "cell": {"a": 6.741, "b": 16.05, "c": 6.889}, "sites": [["Rb", "8j", 0.2376, 0.1732, 0], ["Li", "4a", 0, 0, 0.25], ["Sn", "4b", 0.5, 0, 0.25], ["As", "8j", 0.2484, 0.9075, 0]]}}, "values": {"formation_energy_eV_per_atom": -0.543, "energy_above_hull_meV_per_atom": 74, "cohesive_energy_eV_per_atom": 2.69, "band_gap_eV": 0.0, "states_at_fermi_level_per_eV_per_atom": 0.21, "unenhanced_sommerfeld_coefficient_mJ_per_K2_per_mol_of_atoms": 0.5, "density_g_per_cm3": 4.18, "volume_Å3_per_atom": 29.55, "magnetic_order": "none", "formation_energy_with_spin_orbit_eV_per_atom": -0.542, "band_gap_with_spin_orbit_eV": 0.0, "states_at_fermi_level_with_spin_orbit_per_eV_per_atom": 0.21, "dimensions_of_bonding": 3, "is_polar": false, "nearest_neighbours_Å": {"Li–As": 2.79, "Sn–As": 2.8, "Rb–As": 3.47}, "neighbours": {"Rb": "5 As at 3.47 to 3.65 Å, 2 Li at 3.59 Å and 2 Sn at 3.66 Å [1 more As at 4.19 Å]", "Li": "4 As at 2.79 Å and 2 Sn at 3.33 Å [LiAs₄ tetrahedron, angles 105 to 117°]", "Sn": "4 As at 2.80 Å, 2 Li at 3.33 Å and 2 Sn at 3.41 Å [SnAs₄ tetrahedron, angles 105 to 117°]", "As": "2 Li at 2.79 Å, 2 Sn at 2.80 Å and 5 Rb at 3.47 to 3.65 Å"}, "shortest_distances_of_other_pairs_Å": {"Li–Li": 3.41}, "lowest_mixture_of_other_formulas": [{"formula": "Rb6Sn3As5", "space_group": "Pmmn", "share_of_atoms": 0.778, "formation_energy_eV_per_atom": -0.561, "structure_is_by_analogy": true}, {"formula": "Li3As", "space_group": "P6_3/mmc", "share_of_atoms": 0.222, "formation_energy_eV_per_atom": -0.815, "structure_is_from": "the Materials Project"}], "energy_above_that_mixture_meV_per_atom": 74}, "notes_on_the_results": {"notes": ["Through its 4 As, Li shares edges with 2 Li and 2 Sn, and corners with 4 Sn. Through its 4 As, Sn shares edges with 2 Li and 2 Sn, and corners with 4 Li. That count leaves out Rb.", "The formation energy is relative to bcc Rb, bcc Li, grey Sn and grey As.", "No moments survive from a start with parallel spins.", "Its electrons could fill whole bands, but these overlap the next by at least 0.90 eV."], "on_the_method": {"known_error": "On compounds with a large volume per atom in our tests, it missed measured formation enthalpies by 0.06 eV per atom and volumes by 1.7% on average. Its competing phases and elements may have used any of our builds. Put on one zero, their energies agreed within 0.13 meV per atom in nine of ten, but about one magnetic run in fifty ended in another state."}}, "run_times": {"relaxation_and_ground_state": ["The learned potential PET-MAD, first guess at the structure, which DFT may not use (12 atoms): 13 s on 4 vCPUs (AMD EPYC).", "r²SCAN+rVV10 single point, 2 runs (12 atoms): 21 s (120 k-points, light settings) and 22 s (32 k-points, spin-polarised) on 4 vCPUs (Intel Xeon).", "r²SCAN+rVV10 single point, 2 runs (12 atoms): 12 s (120 k-points, spin-polarised, light settings) and 22 s (256 k-points) on 16 vCPUs (Intel Xeon).", "r²SCAN+rVV10 relaxation (12 atoms, 120 k-points, 5 steps): 13 s on 16 vCPUs (Intel Xeon).", "r²SCAN+rVV10 single point with band energies (12 atoms, 128 k-points, bands at 115 k-points): 20 s on 16 vCPUs (Intel Xeon).", "r²SCAN+rVV10 single point with density of states (12 atoms, 64 k-points, 512-point k-mesh for the density of states): 12 s on 16 vCPUs (Intel Xeon).", "r²SCAN+rVV10+SOC single point with density of states (12 atoms, 64 k-points, 512-point k-mesh for the density of states): 29 s on 16 vCPUs (Intel Xeon).", "Together these used 33 vCPU-minutes."]}}